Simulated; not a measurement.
{"formula": "Pu3MgAu4", "space_group": "Pmmm", "property": "Bader charges", "method": {"name": "r²SCAN, with Bader's analysis of the density", "program": "our DFT code", "known_error": "In our tests on over 100 crystals, our DFT code's and VASP's mean charges of an element differed by 0.01 e in the median, and by about 0.3 e at most, in perchlorates, where our DFT code's match a calculation with all the electrons."}, "notes": ["Sites are numbered by element in the order of the structure's list, and are given only where an element's atoms differ by 0.05 e or more.", "A Bader charge is not an oxidation state: in a salt it's usually smaller, and in an alloy it also counts how the atoms share the space.", "Our own script averages the atoms' charges, and gives any maximum of the density on a bond between two like atoms of a non-metal or metalloid to those atoms.", "Electrons between the atoms, as in an electride, count as an atom's unless the density has a maximum there.", "The values leave out spin–orbit coupling.", "The remaining notes are on the crystal's structure and ground state.", "A partly filled 5f shell has several states in r²SCAN, and a calculation can end in one that is up to 0.1 eV per atom above the lowest, with another gap and another ranking of the magnetic orders. In our tests, r²SCAN's volumes for metals with moments on plutonium ran from 6% too small to 10% too large. An order of the 5f electrons can distort a crystal far more here than it really does: in our tests it strained a cubic one by 3.5%.", "The ground state's moments on plutonium are the spins alone, without the orbital moments that spin–orbit coupling brings. The real moments on plutonium, and their order, may be quite different, and in many such metals they vanish.", "DFT can miss strong correlation in the 5f bands of plutonium, so the real states at the Fermi level may be quite different.", "r²SCAN can give a metal moments that are too large, or that the real one lacks, and can choose the wrong order."], "values": {"mean_charges_e": {"Pu": 1.16, "Mg": 1.59, "Au": -1.26}, "charges_of_unlike_sites_e": {"Au1": -1.14, "Au2": -1.39}, "mean_basin_volumes_Å3": {"Pu": 21.4, "Mg": 6.2, "Au": 26.9}}, "structure": {"cell": {"a": 3.151, "b": 3.797, "c": 14.879}, "sites": [["Pu", "1a", 0, 0, 0], ["Pu", "2q", 0, 0, 0.2649], ["Mg", "1c", 0, 0, 0.5], ["Au", "2t", 0.5, 0.5, 0.1317], ["Au", "2t", 0.5, 0.5, 0.399]], "relaxed_in": "r²SCAN", "starting_structure": "a calculated one from the Alexandria database"}, "ground_state": {"method": "r²SCAN", "program": "our DFT code", "energy_above_hull_meV_per_atom": 13, "magnetic_order": "antiferromagnetic"}, "notes_on_the_results": {"notes": ["The remaining notes are on the crystal's structure and ground state.", "The crystal's relaxation began in space group P4/mmm with 8 atoms in the primitive cell, and didn't keep that symmetry."]}, "run_times": {"this_property": ["Our DFT code, r²SCAN single point with Bader charges (16 atoms, 256 k-points, spin-polarised): 1.9 min on 32 vCPUs (Intel Xeon)."]}}